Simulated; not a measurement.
{"formula": "Mg2ZnO3", "space_group": "Cmc2_1", "property": "self-trapping of a carrier as a small polaron", "of": {"carrier": "electron"}, "method": {"name": "r²SCAN supercell at one k-point, searched from several distortions in PBEsol, with the carrier's self-interaction avoided by taking its energy from an orbital of the distorted, neutral cell and its forces from a run with a twentieth of it", "program": "VASP 6.6.1, with our DFT code for the permittivities", "known_error": "In 34 cases in oxides and halides, of which only three were free holes, it agreed with measurement on whether a carrier traps itself."}, "notes": ["A starting distortion around a single atom was calculated for Zn, and for no other element.", "The remaining notes are on the crystal's structure and ground state.", "The gap in r²SCAN is typically 20 to 30% too narrow, by our tests."], "caution": "The crystal's structure or ground state is in some doubt; see the notes after the results.", "values": {"trapping_energy_eV": 0.0}, "structure": {"cell": {"a": 9.781, "b": 5.645, "c": 5.131}, "sites": [["Mg", "8b", 0.1663, 0.168, 0], ["Zn", "4a", 0, 0.3324, 0.4979], ["O", "4a", 0, 0.3329, 0.8865], ["O", "8b", 0.1677, 0.1648, 0.3856]], "relaxed_in": "r²SCAN", "starting_structure": "a calculated one from the Alexandria database"}, "ground_state": {"method": "r²SCAN", "program": "our DFT code", "energy_above_hull_meV_per_atom": 72, "magnetic_order": "none"}, "notes_on_the_results": {"notes": ["The supercell has 72 atoms, and its images lie 9.8 Å apart. In that cell, at one mean-value k-point, away from Γ, VASP relaxed two starting distortions with PBEsol, in which none bound the electron, and then the likeliest of them with r²SCAN. In r²SCAN, at that k-point, the undistorted cell's lowest empty orbital is 59% on O, 24% on Zn and 17% on Mg, counting only what lies within spheres about the atoms, which would miss much of it if it is s-like.", "No self-trapped electron was found. From the likeliest starting structure it spread too far to count as localised in both functionals, even when the forces that it exerts on the atoms were artificially increased. So the trapping energy is given as 0. A large polaron, wider than the cell, isn't ruled out.", "The remaining notes are on the crystal's structure and ground state.", "Another structure of this formula, one from the Materials Project in space group P-3m1, lies 38 meV per atom below the crystal."]}, "run_times": {"this_property": ["Our DFT code, r²SCAN single point (12 atoms, 72 k-points): 8 s on 4 vCPUs (AMD EPYC).", "Our DFT code, r²SCAN DFPT Γ-point phonons, permittivity and Born charges with their ground state (12 atoms, 72 k-points, further k-points of its own for the field's response): 24 s on 16 vCPUs (AMD EPYC)."]}}